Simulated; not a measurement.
{"formula": "FePd3", "space_group": "Pm-3m", "property": "relaxed structure and ground state", "method": {"name": "PBE0", "program": "dft", "in_general": "The crystal is relaxed with density functional theory in a plane-wave PAW code, using PBE0, a hybrid functional with a quarter of exact exchange, with spin. DFT starts from a learned potential's guess (PET-MAD or PET-OMat) where that lies near the starting structure, and from the starting structure too where the guess goes far. A few collinear magnetic orders are tried wherever a moment survives, and the relaxation keeps the starting symmetry unless such an order lowers it. All this is at 0 K, for perfectly ordered crystals, without zero-point energy, spin–orbit coupling, a Hubbard U or long-range dispersion forces. Here r²SCAN relaxes each crystal first and searches its magnetic orders. PBE0 then relaxes it again on a coarser k-mesh, and its energy is corrected to the usual mesh by the change that r²SCAN shows between the two. In HSE06, where we tested it, that leaves an error of about 2 meV per atom in an insulator, and up to 20 in a metal. Where both functionals give a crystal no moments and a gap of over 0.15 eV, and r²SCAN shows that the coarser mesh displaces its structure, that is corrected in the same way.", "caveats": ["In a magnetic alloy or element, PBE0 has several states of the d orbitals, and one of lower symmetry may lie below this one. In our tests in HSE06 one did in four of eight such metals, by 0.04 to 0.21 eV per atom. Opposed spins can themselves lower the symmetry and reach such a state, so the difference between the two orders may be off by as much."]}, "notes": ["In a magnetic alloy or element, PBE0 has several states of the d orbitals, and one of lower symmetry may lie below this one. In our tests in HSE06 one did in four of eight such metals, by 0.04 to 0.21 eV per atom. Opposed spins can themselves lower the symmetry and reach such a state, so the difference between the two orders may be off by as much.", "PBE0 began from r²SCAN's result, and ran on a coarser k-mesh. Its energy is corrected to the usual mesh by the change that r²SCAN shows between the two, which in a metal leaves it uncertain by 5 to 20 meV per atom."], "structure": {"cell": {"a": 3.87}, "sites": [["Fe", "1a", 0, 0, 0], ["Pd", "3c", 0, 0.5, 0.5]], "relaxed_in": "PBE0", "starting_structure": "a calculated one from the Materials Project", "before_relaxation": {"space_group": "Pm-3m", "cell": {"a": 3.865}, "sites": [["Fe", "1a", 0, 0, 0], ["Pd", "3c", 0, 0.5, 0.5]]}}, "values": {"volume_Å3_per_atom": 14.49, "density_g_per_cm3": 10.75, "formation_energy_eV_per_atom": -0.33, "band_gap_eV": 0.0, "magnetic_order": "ferromagnetic", "net_spin_moment_μB_per_formula_unit": 4.63, "largest_atomic_spin_moment_μB": 3.85}, "notes_on_the_results": {"notes": ["Relaxed FePd₃: space group Pm-3m, 4 atoms in the primitive cell, 14.49 Å³ per atom, 10.75 g/cm³", "Neighbours: Fe has 12 Pd at 2.74 Å [cuboctahedron]. Pd has 4 Fe at 2.74 Å and 8 Pd at 2.74 Å [cuboctahedron]. The shortest Fe–Fe distance is 3.87 Å.", "Formation energy: −0.330 eV per atom, from ferromagnetic bcc Fe (space group Im-3m) and fcc Pd (space group Fm-3m, ferromagnetic in the lowest state that our search found in PBE0, unlike the real metal).", "Magnetism: ferromagnetic, with a net moment of 4.63 μB per formula unit (μ₀M = 0.931 T). The moments within atomic spheres, whose radii are about 0.4 of each atom's shortest bond and so grow with it, are Fe 3.85, Pd 0.35 μB. r²SCAN searched the magnetic orders from seven collinear starts, and its best with opposed spins was then relaxed in PBE0 too. In PBE0 that lies 166 meV per Fe above parallel spins, give or take 80 on these k-meshes. In r²SCAN itself, the best order with opposed spins lies 87 meV per Fe above parallel spins.", "r²SCAN had relaxed the crystal to 14.38 Å³ per atom.", "Band gap (PBE0): none, so it is a metal."]}, "run_times": {"this_calculation": ["r²SCAN single point, 15 runs: from 3 s (4 atoms, 256 k-points, spin-polarised) to 41 s (16 atoms, 256 k-points, spin-polarised, light settings) on 4 vCPUs, summing to 2.7 min.", "r²SCAN relaxation, 3 runs (spin-polarised, 5 steps): from 14 s (4 atoms, 686 k-points) to 55 s (4 atoms, 3,456 k-points) on 4 vCPUs, summing to 97 s.", "r²SCAN single point (4 atoms, 9×9×9 k-mesh, spin-polarised, light settings): 8 s on 4 vCPUs (Intel Xeon 6975P-C).", "PBE0 single point, 4 runs (spin-polarised): from 72 s (4 atoms, 432 k-points) to 5.3 min (8 atoms, 216 k-points) on 16 vCPUs (AMD EPYC), summing to 12 min.", "PBE0 relaxation, 2 runs (spin-polarised): 2.5 min (4 atoms, 432 k-points, 4 steps) and 8.8 min (8 atoms, 216 k-points, 5 steps) on 16 vCPUs (AMD EPYC).", "Together these used 6.5 vCPU-hours."]}}